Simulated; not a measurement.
{"formula": "CoSb3", "space_group": "Im-3", "property": "an insulator's quasiparticle gap, with spin–orbit coupling", "method": {"name": "G₀W₀ with spin–orbit coupling, starting from the crystal as relaxed in r²SCAN", "program": "dft", "run_in": "G₀W₀ with spin–orbit coupling", "as_run": ["G₀W₀ from r²SCAN, by the DFT code, on the structure that r²SCAN relaxed in the DFT code, with the screening's full dependence on frequency and without phonons. Each band edge is then moved as spin–orbit coupling moves it in r²SCAN."], "by_quantity": ["band gap, least direct gap: G₀W₀ from r²SCAN, plus r²SCAN's shift by spin–orbit coupling"], "in_general": "One step of many-body perturbation theory corrects the band edges, usually r²SCAN's. With elements beyond Ni, each then moves as spin–orbit coupling moves it in r²SCAN. Excitons and phonons are left out. On 23 heavy-atom crystals it missed measured gaps by 0.2 eV on average and 0.9 at worst, mostly too wide. Beyond those, CsF's was 0.8 too narrow. Those tests extrapolated the basis, where this calculation takes the DFT code's correction for it, and their errors needn't hold where compact d or f levels form a band edge. The DFT code calculates the quasiparticle levels, and r²SCAN's with and without the coupling. Our own scripts extrapolate the first in k-points, apply the DFT code's correction for the incomplete basis, interpolate them onto the crystal's denser bands, and add the coupling's effect.", "caveats": ["No parameter was fitted to measurement, but r²SCAN is G₀W₀'s usual start here because it came nearest to measured gaps in tests, which may have included this crystal."]}, "notes": ["G₀W₀ from r²SCAN, by the DFT code, on the structure that r²SCAN relaxed in the DFT code, with the screening's full dependence on frequency and without phonons. Each band edge is then moved as spin–orbit coupling moves it in r²SCAN."], "caution": "Some of these results are doubtful; see the notes after them.", "structure": {"cell": {"a": 9.056}, "sites": [["Co", "8c", 0.25, 0.25, 0.25], ["Sb", "24g", 0, 0.1586, 0.334]], "relaxed_in": "r²SCAN", "starting_structure": "a measured one from the Crystallography Open Database"}, "values": {"band_gap_by_G₀W₀_plus_r²SCAN's_shift_by_spin–orbit_coupling_in_eV": 0.59, "least_direct_gap_by_G₀W₀_plus_r²SCAN's_shift_by_spin–orbit_coupling_in_eV": 0.59, "excess_of_the_least_direct_gap_over_the_band_gap_by_G₀W₀_plus_r²SCAN's_shift_by_spin–orbit_coupling_in_eV": 0}, "notes_on_the_results": {"notes": ["Band gap in G₀W₀, with spin–orbit coupling: 0.59 eV, direct, at Γ. Without the coupling the band gap is 0.62 eV. The steps and the error that follow are of that gap.", "In r²SCAN, G₀W₀'s two edge states lie 0.43 eV apart. With bare exact exchange in place of r²SCAN's exchange and correlation they would lie 3.9 eV apart, so screening takes back 3.2 eV. The quasiparticles' weights Z are 0.77 at the top and 0.69 at the bottom.", "Convergence: 32 k-points, with the screening and the empty bands cut off at 100 eV, give an unconverged 1.31 eV between the final edge states. Extrapolating the mesh, from 16 and 32 points, changes that by +0.03 eV. The DFT code's own correction for the incomplete basis, taken from two further runs on that finer mesh, one without it and one with it and with the program's own choice of bands and screening cutoff, changes those states' separation by −0.71 eV. The numerical error is about ±0.29 eV, mostly from the basis. That error's share from the basis isn't measured for this crystal, but is taken as 40% of the correction, and at least 0.25 eV.", "The compact d levels of Co converge very slowly with the basis in GW, so where they form a band edge, the gap rests on the DFT code's correction for that basis, and may be off by a few tenths of an eV. But its accuracy isn't established for Co, where the error may be larger. If the gap lies between d levels of Co, it is among the least sure in GW, and two starts can differ by over 0.5 eV."], "on_the_method": {"caveats": ["The compact d levels of Co converge very slowly with the basis in GW, so where they form a band edge, the gap rests on the DFT code's correction for that basis, and may be off by a few tenths of an eV. But its accuracy isn't established for Co, where the error may be larger.", "The numerical error is about ±0.29 eV, mostly from the basis. That error's share from the basis isn't measured for this crystal, but is taken as 40% of the correction, and at least 0.25 eV."], "uncertainty_of_the_calculation": {"band gap": "0.29 eV"}}}, "run_times": {"this_calculation": ["G₀W₀@r²SCAN quasiparticle energies with their ground state, 2 runs (16 atoms, 967 bands, 100 eV screening cutoff): 2.3 min (16 k-points) and 13 min (32 k-points) on 16 vCPUs (AMD EPYC).", "G₀W₀@r²SCAN quasiparticle energies without the basis correction, with their ground state (16 atoms, 32 k-points, 967 bands, 100 eV screening cutoff): 86 s on 16 vCPUs (Intel Xeon).", "G₀W₀@r²SCAN quasiparticle energies with the basis correction, with their ground state (16 atoms, 32 k-points, 621 bands, 100 eV screening cutoff): 84 s on 16 vCPUs (Intel Xeon).", "r²SCAN single point with band energies (16 atoms, 4×4×4 k-mesh, bands at 3 k-points): 11 s on 4 vCPUs (AMD EPYC).", "r²SCAN+SOC single point with band energies (16 atoms, 4×4×4 k-mesh, with a search for the band edges over many further k-points): 4.8 min on 16 vCPUs (AMD EPYC).", "Together these used 6.0 vCPU-hours."]}}